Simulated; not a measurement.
{"formula": "MnSbF2", "space_group": "R-3m", "property": "band gap", "method": {"name": "HSE06, without phonons or spin–orbit coupling", "program": "dft", "known_error": "In our tests HSE06 left no gap in two magnets that are measured to have one of about 1 eV or more."}, "notes": ["The calculation keeps the crystal's symmetry, so it could miss a gap that needs orbitals or charges to order, or atoms to pair.", "The remaining notes are on the crystal's structure and ground state.", "r²SCAN+U+rVV10 can choose the wrong magnetic order, or give one to a crystal that really has none."], "caution": "The crystal's structure or ground state is in some doubt; see the notes after the results.", "values": {"band_gap_eV": 0.0, "sizes_of_the_largest_moments_within_atomic_spheres_μB": {"Mn": 4.27}}, "structure": {"cell": {"a": 3.224, "c": 26.489}, "sites": [["Mn", "3a", 0, 0, 0], ["Sb", "3b", 0, 0, 0.5], ["F", "6c", 0, 0, 0.3709]], "relaxed_in": "r²SCAN+U+rVV10 (U = 1.7 eV on Mn)", "starting_structure": "a calculated one from the Alexandria database"}, "ground_state": {"method": "r²SCAN+U+rVV10", "program": "dft", "energy_above_hull_meV_per_atom": 315, "band_gap_eV": 0.0, "band_gap_with_spin_orbit_eV": 0.0, "magnetic_order": "ferromagnetic", "kind_of_order_is_decided_in_this_method": false}, "notes_on_the_results": {"notes": ["Neither spin has a gap at the Fermi level in HSE06.", "The remaining notes are on the crystal's structure and ground state.", "The magnetic order is undecided, since the lowest states are too close to rank with confidence.", "The crystal comes out as a metal with its U, which suits insulators: a U favours moments, and an order of charges or orbitals that would open a gap can be missed."]}, "run_times": {"this_property": ["HSE06 single point with band energies, 2 runs (4 atoms, 196 k-points, bands at 4 k-points, spin-polarised): 20 to 27 s each on 16 vCPUs (AMD EPYC).", "PBEsol+U single point, 2 runs (4 atoms, 49 k-points, spin-polarised): 4 s each on 4 vCPUs (AMD EPYC).", "PBEsol+U search for the lowest filling of the orbitals (4 atoms, 49 k-points, spin-polarised, light settings): 3 s on 4 vCPUs (AMD EPYC).", "Together these used 13 vCPU-minutes."]}}